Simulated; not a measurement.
{"formula": "KNiPS4", "space_group": "P4_2/mnm", "property": "refractive index and optical absorption", "method": {"name": "r²SCAN+rVV10 by independent particles, moved to HSE06's gap, without excitons, local fields, phonons or spin–orbit coupling", "program": "dft"}, "notes": ["The onsets share the error of HSE06's gap. In our tests on eight compounds of Cr, Fe, Co or Ni without moments, HSE06's gap was always wider than the measured one, by 0.5 to 2.3 eV, about as much as it lay above plain r²SCAN's.", "The remaining notes are on the crystal's structure and ground state.", "The gap in r²SCAN+rVV10 is typically 20 to 30% too narrow, by our tests."], "caution": "Some of these results are doubtful; see the notes after them.", "structure": {"cell": {"a": 8.243, "c": 10.558}, "sites": [["K", "4d", 0, 0.5, 0.25], ["Ni", "2a", 0, 0, 0], ["Ni", "2b", 0, 0, 0.5], ["P", "4f", 0.2495, 0.2495, 0], ["S", "8i", 0.2337, 0.4969, 0], ["S", "8j", 0.1354, 0.1354, 0.1463]], "relaxed_in": "r²SCAN+rVV10", "starting_structure": "a calculated one from the Materials Project"}, "values": {"refractive_index_at_long_wavelengths": 2.02, "electronic_permittivity": 4.06, "refractive_index_at_589_nm": 2.09, "refractive_index_at_589_nm_by_polarisation": {"across c": 2.15, "along c": 1.95}, "birefringence_at_long_wavelengths": 0.169, "birefringence_at_589_nm": 0.201, "abbe_number": 17, "onset_of_direct_absorption_at_1_per_μm_eV": 3.27, "onset_above_band_gap_eV": 0.33, "onset_of_direct_absorption_at_10_per_μm_eV": 3.47, "direct_absorption_at_589_nm_per_μm": 0, "efficiency_of_an_ideal_solar_cell_0.5_μm_thick_by_direct_absorption_percent": 2.2}, "ground_state": {"method": "r²SCAN+rVV10", "program": "dft", "energy_above_hull_meV_per_atom": 19, "magnetic_order": "none"}, "notes_on_the_results": {"notes": ["The shift to HSE06's gap, of 1.75 eV, is probably set by d or f levels. It would then be false for the other transitions, and this spectrum far from the real one.", "Every transition is moved up by 1.75 eV, which makes the least direct gap 2.97 eV, as in HSE06. The band gap in HSE06 is 2.93 eV, and without phonons nothing is absorbed between the two.", "The transition across r²SCAN+rVV10's least direct gap, at Γ, is forbidden or nearly so: its Kane energy 2|p|²/m is under 0.01 eV. The first transition at that point whose mean Kane energy is 1 eV or more lies 1.78 eV higher.", "Up to 10 eV, the mean ε₂, smoothed, has 5 peaks, of which the lowest in energy and the most prominent are 1.9 at 3.5 eV, 6.2 at 5.4 eV, 5.4 at 7.7 eV and 5.2 at 8.9 eV.", "Sunlight (AM1.5G) offers 2.3 mA/cm² above the band gap of 2.93 eV, of which a film 500 nm thick on a mirror, with no reflection at its front, absorbs 0.9. With only the radiative loss of a perfect absorber with that gap, a film's efficiency would be 2.2%. That is as uncertain as the absorption near the edge.", "The shift exceeds the gap that it corrects, so the strength of the absorption near the edge is uncertain."], "on_the_method": {"known_error": "In our test on pyrite, in which so large a shift was set by d levels, this method put the edge of absorption over 1 eV too high."}}, "run_times": {"this_property": ["HSE06 single point with band energies (28 atoms, 3×3×3 k-mesh, bands at 5 k-points): 42 s on 32 vCPUs (AMD EPYC).", "r²SCAN+rVV10 single point with independent-particle optics, 2 runs (28 atoms, 36 k-points): 27 s (1 k-point for the optics, 62 empty bands) and 5.2 min (150 empty bands) on 16 vCPUs (AMD EPYC).", "Together these used 1.9 vCPU-hours."]}}